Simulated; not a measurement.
{"formula": "Rb3NpGe2O8", "space_group": "C2/m", "property": "magnetic ground state among collinear orders", "method": {"name": "r²SCAN", "program": "dft", "known_error": "On compounds of Ce, Yb and the actinides in our tests, it told rightly whether a magnet has a net moment or is an antiferromagnet in 29 of 41, and gave moments to 30 of 43 that have no magnetic order."}, "notes": ["The moments are spins alone, and a site's is that within a sphere whose radius is about 0.4 of its atom's shortest bond.", "A label such as O1 counts that element's sites, in the structure's order.", "The values with spin–orbit coupling rest on a further run, with no atom moved and the spins started along c. All the others leave it out. A small change in an actinide's spin doesn't show that the coupling matters little.", "A partly filled 5f shell has several states in r²SCAN, and a calculation can end in one that is up to 0.1 eV per atom above the lowest, with another gap and another ranking of the magnetic orders. An order of the 5f electrons can distort a crystal far more here than it really does: in our tests it strained a cubic one by 3.5%.", "The moments on neptunium are the spins alone, without the orbital moment, which opposes the spin and is usually as large or larger. The real moments on neptunium, and their order, may be quite different, or they may vanish.", "r²SCAN puts the filled 5f levels of neptunium too high and the empty ones too low, so the real gap may be much wider than r²SCAN's, as it was by 1.5 to 2 eV in our tests of three dioxides.", "With spin–orbit coupling a gap in r²SCAN is usually too narrow, so it needn't be nearer the real one than the gap without."], "caution": "Some of these results are doubtful; see the notes after them.", "structure": {"cell": {"a": 9.752, "b": 5.864, "c": 8.493, "beta": 90.55}, "sites": [["Rb", "2a", 0, 0, 0], ["Rb", "4i", 0.3092, 0, 0.213], ["Np", "2c", 0, 0, 0.5], ["Ge", "4i", 0.344, 0, 0.7076], ["O", "4i", 0.2064, 0, 0.5662], ["O", "4i", 0.2793, 0, 0.8928], ["O", "8j", 0.0511, 0.2572, 0.325]], "relaxed_in": "r²SCAN", "starting_structure": "a calculated one from the Alexandria database"}, "values": {"magnetic_order": "ferromagnetic", "kind_of_order_is_decided_in_this_method": false, "net_moment_μB_per_formula_unit": 2.0, "magnetisation_T": 0.096, "site_moments_μB": {"Np": 1.8, "O1": -0.05}, "with_spin_orbit": {"sizes_of_spin_moments_μB": {"Np": 1.67}, "net_spin_moment_μB_per_formula_unit": 1.88}, "without_it_on_the_same_k_points": {"sizes_of_spin_moments_μB": {"Np": 1.8}, "net_spin_moment_μB_per_formula_unit": 2.0}, "list_of_orders": [{"order": "spins opposed in none of the Np–Np pairs at 5.69 Å and all at 8.49 Å", "energy_meV_per_magnetic_atom": -0.2}, {"order": "parallel spins", "energy_meV_per_magnetic_atom": 0}, {"order": "spins opposed in half of the Np–Np pairs at 5.69 Å and none at 8.49 Å", "energy_meV_per_magnetic_atom": 2.4}, {"order": "spins opposed in all of the Np–Np pairs at 5.69 Å and all at 8.49 Å", "energy_meV_per_magnetic_atom": 4.5}]}, "ground_state": {"method": "r²SCAN", "program": "dft", "energy_above_hull_meV_per_atom": 39}, "notes_on_the_results": {"notes": ["By their coarse meshes of k-points, the list's energies can be several meV off.", "The crystal's relaxation began in space group P-3m1 with 14 atoms in the primitive cell, and didn't keep that symmetry.", "The magnetic order is undecided, since the lowest states are too close to rank with confidence. One of them has opposed spins and no net moment, and the values are for another.", "This is the lowest state found from 16 collinear starts. The list's distances and energies, per Np, are from rougher runs with fewer k-points, on one structure close to the final one. The differences below zero are too small for those runs to tell, and the lowest had no final run. The list leaves out further states, from +4.5 up.", "The states in the list of orders may have different fillings of the f orbitals, and much of their differences in energy may not be a coupling of the spins.", "Parallel spins gain 499 meV per Np on leaving the crystal's symmetry, under which the electrons share a degenerate level's orbitals equally. That comes from filling some of those orbitals rather than others, together with the distortion, and mostly from the filling if the atoms hardly move.", "Spin–orbit coupling, which the search of orders leaves out, splits an f shell's levels by itself, so the real crystal may gain nothing by distorting."]}}